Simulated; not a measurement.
{"material": "GaN with Dy on 33.3% of the cation sites, stress-free", "series": ["GaN with 16 X on cation sites, in a cell of 48 formula units, stress-free: the element X changes", "GaN with n Dy on cation sites, in a cell of 48 formula units, stress-free: the number n changes"], "method": "Plane-wave PAW DFT in our DFT code, with static nuclei, in a neutral periodic cell of 48 formula units, Ga32Dy16N48. Structures were searched with the learned potential PET-MAD, which also proposed the steps, and relaxed on r²SCAN+rVV10's forces at the k-point (¼, ¼, ¼). Values in r²SCAN, PBEsol and LDA are each relaxed again in that functional, on its own lattice, and HSE06's are single points on the r²SCAN+rVV10 structures. Energies, gaps and charges are taken on four k-points that include Γ, after a search for lower electronic states, which also tries spin in the main method, and in the others if the gap is narrow. A gap is between the last filled and the first empty level there, a defect's included. The smooth cutoff is centred at 570 eV, or 510 eV in HSE06. The cell's size and c/a are free, and it keeps its hexagonal shape. The cations are in one fixed quasi-random arrangement. The 4f shell of Dy is held in the core. Coordinations are Hoppe's effective ones, with their weighted bond lengths. The dopants' and vacancies' sites aren't searched again in the reversed state, so it can differ in energy. Uniform reversal is a climbing elastic band on which the columns of atoms along c are held in step. The atoms are otherwise free. A barrier is its top over the starting state. That top wasn't tested for a second unstable direction, so a lower way may lie beside it. The polarisation is half the charge that a reversal moves along c, by Berry phases. Those phases, and the images' and the reversed state's energies, are at (¼, ¼, ¼). The steepest slope is the field along c at which the band's own path would run downhill throughout. Nothing is relaxed in a field, so it only estimates the intrinsic coercive field. Real films switch by nuclei and moving walls, at lower fields. The free path holds no atoms, and its barrier depends on the cell's size. It was searched with PET-MAD, on which its way between the saddles rests. The other methods have only the saddle that is highest in the main one.", "known_errors": ["The checks against measurements give mean differences, for r²SCAN+rVV10 unless another method is named. Our marks were set beforehand. A value's is in brackets, and changes between compositions or stresses have to be within 50% of their size, with 80% going the right way.", "The polarisation, against the remanent one of AlScN, AlBN, AlYN, AlGdN, GaScN and ZnMgO films: 7% off on 15 values (mark 10%); the changes are 37% off; 6 of 6 go the right way. This met our marks.", "The steepest slope of a uniform reversal's energy against its polarisation, in stress-free cells, against alloy films' coercive fields: 4.0 times as large on 9 values (mark 50%). This missed our marks. In clamped AlScN it's 6 times. Films switch by nuclei and moving walls.", "That slope's relative changes, against those of coercive fields: the changes are 39% off; 12 of 14 go the right way. This met our marks.", "Barriers have no measured values. Other dopants weren't checked, nor the effects of vacancies.", "VASP's r²SCAN+rVV10 differs by 1% on 6 barriers (of 228 meV per formula unit on average).", "In undoped crystals, on 24 barriers (of 409 meV per formula unit on average), the differences from the RPA are 3% for r²SCAN+rVV10, 4% for r²SCAN, 8% for PBEsol, 4% for LDA and 2% for HSE06.", "The free path is searched twice, the second time harder, and the lower sound one is kept. ", "Our DFT code warns that the Berry phases' mesh is coarse, but 2×2×4 k-points changed 7 polarisations by 0.2% at most.", "Another quasi-random arrangement of the dopants changed 12 uniform barriers by 4% on average, and 19 meV per formula unit at most."], "starting_state": {"r²SCAN+rVV10": {"a_A": 3.394, "c_A": 5.316, "c_over_a": 1.566, "mean_u": 0.3882, "least_and_most_buckling_of_a_column_A": [0.33, 0.74], "volume_per_cation_site_A3": 26.51, "by_element": {"Ga": {"coordination": 3.9, "bond_A": 1.973, "bader_charge_e": 1.62}, "Dy": {"coordination": 4.0, "bond_A": 2.235, "bader_charge_e": 1.89}, "N": {"coordination": 3.6, "bond_A": 2.02, "bader_charge_e": -1.71}}}, "gap_eV": {"r²SCAN+rVV10": 2.22, "HSE06": 3.02}}, "uniform_reversal": {"by the layered hexagonal structure": {"motion": "Each buckled layer flattens, and buckles the other way.", "barrier_meV_per_formula_unit": {"r²SCAN+rVV10": 263.8, "r²SCAN": 269.3, "PBEsol": 238.6, "LDA": 246.8, "HSE06": 268.0}, "polarisation_uC_per_cm2": {"r²SCAN+rVV10": 107.7, "r²SCAN": 107.6, "PBEsol": 107.7, "LDA": 109.7}, "steepest_slope_as_a_field_there_and_back_MV_per_cm": {"r²SCAN+rVV10": [23.3, 24.0], "r²SCAN": [23.5, 24.4], "PBEsol": [21.6, 21.9], "LDA": [22.4, 22.8]}, "reversed_state's_energy_meV_per_formula_unit": {"r²SCAN+rVV10": 1.0, "r²SCAN": 1.3, "PBEsol": 0.9, "LDA": 0.9}, "r²SCAN+rVV10": {"anions'_mean_travel_against_the_cations_A": 1.184, "effective_charge_of_an_anion_over_that_travel_e": -3.01, "images": {"charge_switched_uC_per_cm2": [0.0, 5.4, 13.7, 27.7, 49.7, 77.6, 108.6, 138.6, 165.9, 187.6, 201.6, 210.0, 215.5], "energy_meV_per_formula_unit": [0.0, 9.2, 39.5, 93.0, 166.9, 235.6, 263.3, 237.2, 170.7, 97.0, 42.4, 10.9, 1.0], "largest_force_left_eV_per_A": 0.06}}, "top": {"r²SCAN+rVV10": {"a_A": 3.535, "c_A": 4.828, "c_over_a": 1.366, "mean_u": 0.5007, "least_and_most_buckling_of_a_column_A": [-0.02, 0.03], "volume_per_cation_site_A3": 26.13, "by_element": {"Ga": {"coordination": 3.6, "bond_A": 1.983, "bader_charge_e": 1.62}, "Dy": {"coordination": 4.6, "bond_A": 2.265, "bader_charge_e": 1.9}, "N": {"coordination": 3.5, "bond_A": 2.043, "bader_charge_e": -1.71}}}, "gap_eV": {"r²SCAN+rVV10": 1.46, "HSE06": 2.17}}}}, "lowest_free_path_found": {"search": "PET-MAD relaxed 10 paths, towards 1 reversed state. The one that was kept, by its r²SCAN+rVV10 top, began as the route by the layered hexagonal structure, taken by single columns. It has 17 high summits in PET-MAD, of which r²SCAN+rVV10 refined 1.", "barrier_meV_per_formula_unit": {"r²SCAN+rVV10": 57.6, "r²SCAN": 51.7, "PBEsol": 54.5, "LDA": 60.5, "HSE06": 46.5}, "PET-MAD": {"deepest_well_on_the_way_under_both_polar_states_meV_per_formula_unit": 2}, "r²SCAN+rVV10": {"barrier_eV_per_cell": 2.76, "barrier_over_the_lowest_uniform_one": 0.22, "columns_at_the_top": {"under a fifth of the way": 11, "on their way": 1, "over four fifths of the way": 12}}, "top": {"r²SCAN+rVV10": {"a_A": 3.388, "c_A": 5.447, "c_over_a": 1.608, "mean_u": 0.5036, "least_and_most_buckling_of_a_column_A": [-0.81, 0.77], "volume_per_cation_site_A3": 27.08, "by_element": {"Ga": {"coordination": 3.9, "bond_A": 1.963, "bader_charge_e": 1.61}, "Dy": {"coordination": 4.1, "bond_A": 2.25, "bader_charge_e": 1.92}, "N": {"coordination": 3.5, "bond_A": 2.013, "bader_charge_e": -1.72}}}, "gap_eV": {"r²SCAN+rVV10": 1.84, "HSE06": 2.62}}}, "changes": {"from": "GaN, stress-free", "the barrier to uniform reversal by the layered hexagonal structure, in meV per formula unit": {"r²SCAN+rVV10": -226.4, "r²SCAN": -226.1, "PBEsol": -229.5, "LDA": -240.2, "HSE06": -221.7, "methods_agree_on_the_sign": "yes"}, "the barrier on the lowest free path found, in meV per formula unit": {"r²SCAN+rVV10": -68.6, "r²SCAN": -68.3, "PBEsol": -64.0, "LDA": -66.1, "HSE06": -69.9, "methods_agree_on_the_sign": "yes"}, "the polarisation that reverses by the layered hexagonal structure, in μC/cm²": {"r²SCAN+rVV10": -26.5, "r²SCAN": -25.9, "PBEsol": -26.0, "LDA": -26.9, "methods_agree_on_the_sign": "yes"}}, "r²SCAN+rVV10_structure_at_the_top_by_the_layered_hexagonal_structure": {"cell_A": [[10.605, 0.0, 0.0], [0.0, 12.246, 0.0], [0.0, 0.0, 9.656]], "fractional_positions": {"Ga": "0.9995 0.0258 0.9713; 0.1605 0.2514 0.9667; 0.9975 0.1585 0.2414; 0.9916 0.0065 0.4712; 0.1546 0.2501 0.4751; 0.9906 0.1727 0.7022; 0.1527 0.4155 0.7101; 0.9946 0.6778 0.2200; 0.1481 0.9242 0.2265; 0.9859 0.5001 0.4725; 0.9909 0.6707 0.7144; 0.1564 0.9263 0.7173; 0.3306 0.1644 0.2265; 0.5003 0.4041 0.2372; 0.5094 0.2433 0.4740; 0.3371 0.4926 0.9710; 0.5068 0.7335 0.9556; 0.5117 0.9210 0.2233; 0.5132 0.7494 0.4871; 0.5123 0.9075 0.7213; 0.8371 0.2514 0.9723; 0.6741 0.1560 0.2378; 0.6747 0.9946 0.4825; 0.8300 0.2452 0.4721; 0.6777 0.1637 0.7146; 0.8354 0.4147 0.7098; 0.6614 0.4973 0.9742; 0.8383 0.9234 0.2291; 0.6730 0.4971 0.4737; 0.8298 0.7537 0.4792; 0.6821 0.6664 0.7138; 0.8429 0.9249 0.7131", "Dy": "0.1592 0.4068 0.2222; 0.9951 0.4961 0.9561; 0.1609 0.7630 0.9702; 0.1519 0.7558 0.4697; 0.3346 0.9961 0.9772; 0.5064 0.2514 0.9900; 0.3414 0.9993 0.4677; 0.3251 0.1721 0.7194; 0.5156 0.4145 0.7204; 0.3416 0.6677 0.2191; 0.3335 0.4876 0.4729; 0.3350 0.6676 0.7224; 0.6740 0.0007 0.9647; 0.8259 0.4087 0.2299; 0.8279 0.7613 0.9601; 0.6704 0.6685 0.2317", "N": "0.9903 0.0045 0.2329; 0.1621 0.2246 0.2374; 0.9933 0.1663 0.4779; 0.1388 0.4114 0.4658; 0.0019 0.0105 0.7108; 0.1400 0.2601 0.7066; 0.9985 0.1829 0.9671; 0.1807 0.4088 0.9704; 0.9912 0.5239 0.2187; 0.1529 0.7599 0.2211; 0.9758 0.6577 0.4879; 0.1481 0.9340 0.4505; 0.9956 0.5006 0.7141; 0.1496 0.7660 0.7184; 0.9956 0.6696 0.9490; 0.1443 0.9407 0.9942; 0.3501 0.0025 0.2240; 0.5011 0.2407 0.2335; 0.3336 0.1851 0.4758; 0.5217 0.4023 0.4791; 0.3284 0.9846 0.7208; 0.5218 0.2350 0.7267; 0.3152 0.1755 0.9708; 0.5009 0.4281 0.9723; 0.3457 0.4827 0.2301; 0.5053 0.7710 0.2270; 0.3477 0.6742 0.4732; 0.5249 0.9068 0.4971; 0.3161 0.4850 0.7144; 0.5250 0.7451 0.7168; 0.3429 0.6544 0.9698; 0.5058 0.8872 0.9489; 0.6719 0.9955 0.2311; 0.8362 0.2286 0.2443; 0.6668 0.1572 0.4646; 0.8315 0.4122 0.4744; 0.6774 0.0035 0.7169; 0.8299 0.2515 0.7011; 0.6901 0.1737 0.9880; 0.8116 0.4071 0.9667; 0.6461 0.4888 0.2374; 0.8479 0.7679 0.2270; 0.6724 0.6647 0.4745; 0.8366 0.9171 0.4842; 0.6923 0.5109 0.7101; 0.8334 0.7592 0.7141; 0.6589 0.6515 0.9702; 0.8590 0.9368 0.9594"}}, "run_times": ["one route's r²SCAN+rVV10 relaxations and elastic bands in our DFT code, with starts and steps from PET-MAD (96 atoms): 1,110 s on 8 vCPUs (Intel Xeon).", "a search for paths with PET-MAD, and its r²SCAN+rVV10 saddles in our DFT code, 2 runs (96 atoms): 2,541 to 4,973 s each on 16 vCPUs (Intel Xeon).", "r²SCAN+rVV10 single points in our DFT code, with a search for lower electronic states and Bader charges (96 atoms): 1,090 s on 8 vCPUs (AMD EPYC 9755).", "the phases, bands and saddle relaxed again in r²SCAN, in our DFT code, with steps from PET-MAD (96 atoms): 1,363 s on 8 vCPUs (Intel Xeon).", "r²SCAN single points in our DFT code, with a search for lower electronic states (96 atoms): 410 s on 8 vCPUs (AMD EPYC).", "the phases, bands and saddle relaxed again in PBEsol, in our DFT code, with steps from PET-MAD (96 atoms): 744 s on 8 vCPUs (Intel Xeon).", "PBEsol single points in our DFT code, with a search for lower electronic states (96 atoms): 625 s on 8 vCPUs (Intel Xeon).", "the phases, bands and saddle relaxed again in LDA, in our DFT code, with steps from PET-MAD (96 atoms): 729 s on 8 vCPUs (Intel Xeon).", "LDA single points in our DFT code, with a search for lower electronic states (96 atoms): 1,636 s on 8 vCPUs (Intel Xeon).", "HSE06 single points in our DFT code, with a search for lower electronic states (96 atoms): 3,904 s on 16 vCPUs (Intel Xeon).", "r²SCAN+rVV10 single points in our DFT code, with a search for lower electronic states and Berry phases (96 atoms): 1,017 s on 8 vCPUs (Intel Xeon).", "r²SCAN single points in our DFT code, with a search for lower electronic states and Berry phases (96 atoms): 716 s on 8 vCPUs (Intel Xeon).", "PBEsol single points in our DFT code, with a search for lower electronic states and Berry phases (96 atoms): 514 s on 8 vCPUs (Intel Xeon).", "LDA single points in our DFT code, with a search for lower electronic states and Berry phases (96 atoms): 465 s on 8 vCPUs (Intel Xeon)."]}